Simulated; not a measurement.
{"formula": "Ba2MgBi3", "space_group": "Pnma", "property": "plasma frequency and Fermi velocity", "method": {"name": "r²SCAN+rVV10", "program": "The DFT code and BoltzTraP2 26.3.1", "known_error": "In our tests on 28 metals, its plasma frequencies missed the measured ones by 13% in the median and were mostly too high, most of all in the magnets Fe and FeSn, at 1.7 and 2.6 times the measured."}, "notes": ["BoltzTraP2 interpolated the bands from 816 irreducible k-points. The sums over the Fermi surface are at 300 K, without spin–orbit coupling. The plasma frequency is Drude's, unscreened. All electrons are taken to have one mean free path λ, which isn't calculated. Correlations that make electrons heavier are left out."], "values": {"plasma_frequency_eV": 2.11, "rms_fermi_velocity_1e5_m_per_s": 4.38, "resistivity_times_mean_free_path_1e-16_ohm_m2": 50.6, "lowest_plasma_frequency_eV": 0.93, "highest_plasma_frequency_eV": 3.21, "resistivity_times_mean_free_path_along_best_axis_1e-16_ohm_m2": 23.8, "resistivity_times_mean_free_path_along_worst_axis_1e-16_ohm_m2": 220}, "structure": {"cell": {"a": 8.451, "b": 5.055, "c": 20.567}, "sites": [["Ba", "4c", 0.14, 0.25, 0.0825], ["Ba", "4c", 0.1521, 0.25, 0.2916], ["Mg", "4c", 0.4453, 0.25, 0.9421], ["Bi", "4c", 0.0603, 0.25, 0.8193], ["Bi", "4c", 0.1464, 0.25, 0.6785], ["Bi", "4c", 0.227, 0.25, 0.47]], "relaxed_in": "r²SCAN+rVV10", "starting_structure": "a calculated one from the Alexandria database"}, "ground_state": {"method": "r²SCAN+rVV10", "program": "dft", "energy_above_hull_meV_per_atom": 52, "magnetic_order": "none"}, "notes_on_the_results": {"notes": ["The plasma frequency is 3.21 eV along a, 1.50 along b and 0.93 along c, with a root mean square of 2.11. On their own k-mesh, these sums have 0.33 states per eV and atom at the Fermi level.", "The resistivity times λ is 23.8 × 10⁻¹⁶ Ω m² along a, 78.0 along b and 220 along c, with a harmonic mean of 50.6."]}, "run_times": {"this_property": ["r²SCAN+rVV10 single point with band energies, 9 runs (24 atoms, 48 k-points): from 63 s (bands at 27 k-points) to 8.1 min (bands at 816 k-points) on 16 vCPUs (Intel Xeon), summing to 30 min.", "BoltzTraP2, band interpolation and Boltzmann transport, 5 runs (24 atoms, 8 bands): from 3 s (27 irreducible k-points) to 5 s (816 irreducible k-points) on 4 vCPUs (AMD EPYC), summing to 17 s.", "Together these used 8.1 vCPU-hours."]}}